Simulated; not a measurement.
{"formula": "TaNb2Te6", "space_group": "C2/m", "property": "one free layer's structure and bands, and the energy to peel it off the crystal", "method": {"name": "r²SCAN+rVV10", "program": "dft", "known_error": "Layers with moments or a Hubbard U are all but untested against measurement, and in our tests of r²SCAN+rVV10 on others its exfoliation energies lay within the wide scatter of measurements for three crystals and 35% under the one measurement for a fourth, and of gapless layers only graphene has been compared, whose work function it put 0.3 eV too low."}, "notes": ["The layer's values leave out spin–orbit coupling.", "r²SCAN can give a metal moments that the real one lacks, so the layer's may be false, and so may the bands that it has with them.", "The shortest contact between the crystal's layers is Te–Te.", "The layer was relaxed with about 14 Å of vacuum between its images, keeping its symmetry, and wasn't tested for distortions or unstable vibrations. Its cell is converged to about 0.3% by its stress, with any steps made between relaxations in fixed cells.", "The space group and the ground state are the bulk crystal's, as are the sizes of the errors in the later notes, though their warnings about the method hold for the layer too.", "The remaining notes are on the crystal's structure and ground state.", "The crystal lies 28 meV per atom above another structure of this formula, one built by analogy with a form of MnNb₂Te₆, in space group Cm."], "caution": "Some of these results are doubtful; see the notes after them.", "structure": {"free_layer": {"layer_group_in_its_standard_setting": "c2/m11", "cell": {"a": 3.692, "b": 9.804, "gamma": 100.85}, "columns": ["element", "x", "y", "height_Å", "moment_within_its_sphere_μB"], "atoms": [["Ta", 0.0, 0.0, 0.0, 0.05], ["Nb", 0.6747, 0.3495, -0.006, 0.48], ["Nb", 0.3253, 0.6505, 0.006, 0.48], ["Te", 0.2216, 0.4432, -1.903, -0.02], ["Te", 0.557, 0.1139, -1.769, -0.01], ["Te", 0.8879, 0.7757, -1.763, -0.01], ["Te", 0.1121, 0.2243, 1.763, -0.01], ["Te", 0.443, 0.8861, 1.769, -0.01], ["Te", 0.7784, 0.5568, 1.903, -0.02]], "relaxed_in": "r²SCAN+rVV10"}, "bulk_crystal": {"cell": {"a": 15.104, "b": 3.692, "c": 9.48, "beta": 112.24}, "sites": [["Ta", "2a", 0, 0, 0], ["Nb", "4i", 0.3213, 0, 0.6439], ["Te", "4i", 0.0276, 0, 0.3081], ["Te", "4i", 0.3158, 0, 0.3507], ["Te", "4i", 0.3562, 0, 0.9663]], "relaxed_in": "r²SCAN+rVV10", "starting_structure": "a calculated one from the Alexandria database"}}, "values": {"exfoliation_energy_meV_per_Å2": 23.8, "exfoliation_energy_meV_per_atom": 94, "layer_band_gap_eV": 0.0, "layer_states_at_fermi_level_per_eV_per_atom": 0.4, "layer_work_function_eV": 4.68, "layer_magnetic_order": "ferromagnetic", "layer_net_moment_μB_per_formula_unit": 1.39, "layer_thickness_between_outermost_nuclei_Å": 3.81, "layer_strain_when_freed_percent": 0.0, "layer_spacing_in_the_crystal_Å": 6.88, "shortest_contact_between_layers_Å": 3.84}, "ground_state": {"method": "r²SCAN+rVV10", "program": "dft", "energy_above_hull_meV_per_atom": 28, "magnetic_order": "none"}, "notes_on_the_results": {"notes": ["Unlike the crystal, the free layer has moments, from a start with parallel spins, which alone was tried."]}, "run_times": {"this_property": ["r²SCAN+rVV10 single point, 13 runs (9 atoms): from 24 s (90 k-points, cell with vacuum) to 64 s (900 k-points) on 16 vCPUs (Intel Xeon), summing to 10 min.", "r²SCAN+rVV10 relaxation in a fixed cell, 3 runs (9 atoms, 90 k-points, spin-polarised, cell with vacuum): from 49 s (4 steps) to 2.1 min (6 steps) on 16 vCPUs (Intel Xeon), summing to 3.8 min.", "r²SCAN+rVV10 single point with band energies (9 atoms, 90 k-points, bands at 96 k-points, spin-polarised, cell with vacuum): 92 s on 16 vCPUs (Intel Xeon).", "Together these used 4.1 vCPU-hours."]}}